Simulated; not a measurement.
{"formula": "Ba2PoI2", "space_group": "P-3m1", "property": "effective masses", "method": {"name": "r²SCAN+rVV10 without spin–orbit coupling or phonons, as the bare bands' conductivity masses, averaged over each edge's carriers at 300 K", "program": "The DFT code and BoltzTraP2 26.3.1", "known_error": "Without spin–orbit coupling, masses in compounds of Tl, Pb, Bi, Po or At can be far off, and in our tests on two lead chalcogenides were about four times the measured ones or more."}, "notes": ["A carrier's mass is the harmonic mean over directions.", "The distance to the next band is the least at one k-point, among the states within 0.1 eV of the edge.", "Spin–orbit coupling on its heavy atoms can change the masses markedly.", "Spin–orbit coupling splits a degenerate valence top, and can make the holes' density-of-states mass lighter.", "The remaining notes are on the crystal's structure and ground state.", "Nearly all the compounds of Po from which the hull is built are copies of like elements' compounds, so a missing competing phase is likelier than usual.", "Without spin–orbit coupling, the gap in r²SCAN+rVV10 of a compound of Pb, Bi or Po can be far wider than the real one, as it is in PbTe and Bi₂Te₃.", "With spin–orbit coupling a gap in r²SCAN+rVV10 is usually too narrow, so it needn't be nearer the real one than the gap without."], "values": {"electron_mass_mₑ": 0.5, "electron_masses_by_direction_mₑ": {"in the ab plane": 0.48, "along c": 0.55}, "electron_density_of_states_mass_mₑ": 1.2, "effective_density_of_conduction_states_at_300_K_per_cm3": 3.3e+19, "conduction_bottom_at": "M", "distance_to_the_next_conduction_band_eV": 1.51, "hole_mass_mₑ": 1.9, "hole_masses_by_direction_mₑ": {"in the ab plane": 1.5, "along c": 4.7}, "hole_density_of_states_mass_mₑ": 3.3, "effective_density_of_valence_states_at_300_K_per_cm3": 1.5e+20, "valence_top_at": "Γ", "distance_to_the_next_valence_band_eV": 0.0}, "structure": {"cell": {"a": 5.159, "c": 10.417}, "sites": [["Ba", "2d", "1/3", "2/3", 0.1953], ["Po", "1a", 0, 0, 0], ["I", "2d", "1/3", "2/3", 0.6412]], "relaxed_in": "r²SCAN+rVV10", "starting_structure": "a guess, made by putting other elements into another crystal's structure, with its cell estimated from like compounds, by learned potentials and a fit to DFT's volumes"}, "ground_state": {"method": "r²SCAN+rVV10", "program": "dft", "energy_above_hull_meV_per_atom": 58, "magnetic_order": "none"}, "notes_on_the_results": {"notes": ["Two bands meet at the valence top, to within 5 meV."]}, "run_times": {"this_property": ["r²SCAN+rVV10 single point with band energies, 2 runs (5 atoms, 75 k-points): 20 s (bands at 31 k-points) and 28 s (bands at 71 k-points) on 4 vCPUs (Intel Xeon).", "r²SCAN+rVV10 single point with band energies, 4 runs (5 atoms, 75 k-points): from 15 s (bands at 188 k-points) to 25 s (bands at 320 k-points) on 16 vCPUs (Intel Xeon), summing to 75 s.", "BoltzTraP2, band interpolation and Boltzmann transport (5 atoms, 4 bands, 509 irreducible k-points): 15 s on 4 vCPUs (Intel Xeon).", "Together these used 24 vCPU-minutes."]}}